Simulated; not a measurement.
{"formula": "Ba3SrTe4", "space_group": "Cmmm", "property": "electric field gradients and quadrupole couplings", "method": {"name": "r²SCAN+rVV10", "program": "dft", "known_error": "In our tests on 74 crystals, 83 quadrupole couplings of various elements lay typically 10% from the measured ones, and within 25% four times in five, though small ones can be far off."}, "notes": ["The gradients are for atoms at rest. Vzz is the tensor's principal value of largest size. A coupling is the size of eQVzz/h, for the isotope's tabulated quadrupole moment Q (Stone, IAEA, INDC(NDS)-0833, 2021). A site's number counts its element's sites in the structure's order.", "Spin–orbit coupling is left out, which can move the gradients at and beside Te. In our tests it moved some heavy elements' by next to nothing, and Bi's in Bi₂Se₃ by over half.", "The remaining notes are on the crystal's structure and ground state.", "The gap in r²SCAN+rVV10 is typically 20 to 30% too narrow, by our tests.", "With spin–orbit coupling a gap in r²SCAN+rVV10 is usually too narrow, so it needn't be nearer the real one than the gap without."], "caution": "Some of these results are doubtful; see the notes after them.", "values": {"sites": {"Ba1": {"Vzz_1e21_V_per_m2": 0.49, "asymmetry": 0.9, "Vzz_axis": "along c", "isotope": "137Ba", "quadrupole_coupling_size_MHz": 2.8, "highest_NQR_line_MHz": 1.57}, "Ba2": {"Vzz_1e21_V_per_m2": 0.78, "asymmetry": 0.95, "Vzz_axis": "at 44° to its shortest bond (to Te)", "isotope": "137Ba", "quadrupole_coupling_size_MHz": 4.47, "highest_NQR_line_MHz": 2.55}, "Sr": {"Vzz_1e21_V_per_m2": 0.27, "asymmetry": 0.54, "isotope": "87Sr", "quadrupole_coupling_size_MHz": 2.0, "highest_NQR_line_MHz": 0.324}, "Te1": {"Vzz_1e21_V_per_m2": -3.92, "asymmetry": 0.08}, "Te2": {"Vzz_1e21_V_per_m2": 3.87, "asymmetry": 0.0}}}, "structure": {"cell": {"a": 9.805, "b": 13.864, "c": 4.901}, "sites": [["Ba", "2a", 0, 0, 0], ["Ba", "4f", 0.25, 0.25, 0.5], ["Sr", "2b", 0.5, 0, 0], ["Te", "4h", 0.2585, 0, 0.5], ["Te", "4i", 0, 0.2543, 0]], "relaxed_in": "r²SCAN+rVV10", "starting_structure": "a calculated one from the Alexandria database"}, "ground_state": {"method": "r²SCAN+rVV10", "program": "dft", "energy_above_hull_meV_per_atom": 9, "magnetic_order": "none"}, "notes_on_the_results": {"notes": ["Where the asymmetry is near 1, Vzz's sign and axis say little."]}, "run_times": {"this_property": ["r²SCAN+rVV10 single point with electric field gradients (8 atoms, 120 k-points): 19 s on 4 vCPUs (AMD EPYC)."]}}